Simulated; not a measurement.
{"title": "Sn in place of Si, by its depth in H-covered Si(001)-2×1, strained by −3.0% in its plane", "sort": "surface segregation", "process": "epitaxy on Si from the vapour, or its doping, pretreatment or contamination", "equation": "Sn (deep) + Si (shallow) → Sn (shallow) + Si (deep)", "surface": "H-covered Si(001)-2×1, strained by −3.0% in its plane: rows of dimers, eight to a cell. Each dangling bond bears H.", "series": [{"series": "surface segregation, as the dopant changes (crystal: Si; face: (001)-2×1; cover: H; strain: strained by −3.0% in its plane)", "what_changes": "the dopant", "here": "Sn"}, {"series": "surface segregation, as the strain changes (dopant: Sn; crystal: Si; face: (001)-2×1; cover: H)", "what_changes": "the strain", "here": "strained by −3.0% in its plane"}, {"series": "surface segregation, as the cover changes (dopant: Sn; crystal: Si; face: (001)-2×1; strain: strained by −3.0% in its plane)", "what_changes": "the cover", "here": "H"}], "method": {"slab": "The slab has 14 atomic layers, and was built, before its strain, at the bulk's r²SCAN+rVV10 lattice constants. Its lowest two layers are held, as is the underside's ending of H. The top's reconstruction and cover were chosen, and weren't tested against others. The dopant was relaxed from the lattice's sites. No other form, such as an interstitial, was searched for. For this record DFT relaxed all but the 64 held atoms of the slab's 272 (SnSi₂₂₃H₄₈), in a periodic cell of 14.91 by 14.91 Å at 90° (2.22 nm²) that is 32.5 Å high. Any DFT that went into making the slab beforehand, as for its lattice constants, was done in our DFT code, another plane-wave PAW code.", "dft": "Plane-wave PAW DFT in VASP 6.6.1, with a cutoff of 500 eV, the single k-point (0.25, 0.25), Gaussian smearing of 0.02 eV and a dipole correction. The PAW datasets are VASP's H_GW, Si and Sn_d, whose projectors are applied in real space on slabs. Structures were converged on r²SCAN+rVV10's own forces, to 0.03 eV/Å unless a doubt says otherwise, by our optimiser, in which a learned potential only chooses the next point. Each energy is then a single point from a fresh start, with its total moment held at a whole number. Where a closed shell on a slab had orbitals that polarise easily, or a narrow gap, a start with opposed moments was tried too, and a triplet if that won, if the gap was narrow or, in r²SCAN+rVV10, if one atom had filled and empty levels close together. A molecule with a small gap was tried at other total moments. Other methods began from r²SCAN+rVV10's moments, and on a slab kept an open shell's total. The lowest state is given, and that search can miss a lower one. The values in HSE06-D3(BJ), rev-vdW-DF2 and RPBE are such single points on r²SCAN+rVV10's structures, and not those methods' own minima or saddles. RPBE has no dispersion term, so can put a state that dispersion binds, as it does a large adsorbed molecule, far too high. Short launches in RPBE start each run, seed its spins, and print the charges of r²SCAN+rVV10's orbitals, which they then hold still. Their energies and forces, of which VASP can warn, aren't used.", "search": "Each slab was relaxed by DFT from the built lattice, with no search for rebuilt forms, so a lower form may exist."}, "known_errors": ["This sort of step missed our check against measurements. Against 6 measured segregation enthalpies on Si(001) and Ge(001), r²SCAN+rVV10 was off by 0.29 eV on average (53% of their mean size), and too low in 4. On the same structures the error was 0.30 eV (53%) in HSE06-D3(BJ), 0.26 eV (47%) in rev-vdW-DF2, 0.28 eV (51%) in RPBE. Of 9 differences over 0.3 eV between those cases, r²SCAN+rVV10 had the right sign in 8, and was off by 0.39 eV (72%) on average. The references are all one laboratory's, from growth that may not have reached equilibrium, and no compound was checked. These checks, and any counts of repeated searches, are from calculations in our DFT code, another code. On our DFT code's structures for 81 cases, VASP's barriers and energies differed from that code's by a mean 0.016 eV in r²SCAN+rVV10 (1.4% of their mean size), by 0.009 eV or less in HSE06-D3(BJ) and RPBE (under 1%), and by 0.031 eV in rev-vdW-DF2 (3%). In the 38 quickest of 64 cases that were repeated whole, r²SCAN+rVV10's values differed by a median 0.013 eV (1%). But three of those searches ended with another path or site, and had values up to fourfold, or 1.5 eV, apart.", "In our DFT code, a finer k-mesh moved barriers and reaction energies by under 0.01 eV on average (under 1%), and by 0.17 eV at most.", "Segregation energies can depend more on the k-mesh than that average, where the dopant gives a carrier. A dopant can also give its carrier to the surface's own states, and its energy then needn't have levelled off by the deep reference's layer. Those tests were in our DFT code.", "Energies are electronic ones, extrapolated to no smearing, with no zero-point, thermal or entropy terms and no spin–orbit coupling. They hold for this slab and coverage, and the slab's size wasn't varied for this case."], "values": [{"quantity": "segregation energy to the top atomic layer", "definition": "The neutral slab's energy with the Sn atom there, less that with it in the ninth atomic layer, so it's negative where the shallower site is favoured. There is one Sn atom to 222 Å² of the face, so neither state is the dilute bulk's. In a covered site the Sn atom starts bonded to that site's H.", "eV": {"r²SCAN+rVV10": -0.25, "HSE06-D3(BJ)": -0.19, "rev-vdW-DF2": -0.28, "RPBE": -0.3}, "agreement": "The slab's 3 methods with dispersion agree on the sign, and span 0.09 eV, or 36% of r²SCAN+rVV10's value. RPBE, without dispersion, has the same sign as r²SCAN+rVV10."}, {"quantity": "segregation energy to the second atomic layer", "definition": "As for the value before, at this site.", "eV": {"r²SCAN+rVV10": -0.18, "HSE06-D3(BJ)": -0.13, "rev-vdW-DF2": -0.19, "RPBE": -0.18}, "agreement": "The slab's 3 methods with dispersion agree on the sign, and span 0.06 eV, or 33% of r²SCAN+rVV10's value. RPBE, without dispersion, has the same sign as r²SCAN+rVV10."}, {"quantity": "segregation energy to the third atomic layer (between the dimer rows)", "definition": "As for the value before, at this site.", "eV": {"r²SCAN+rVV10": -0.23, "HSE06-D3(BJ)": -0.21, "rev-vdW-DF2": -0.22, "RPBE": -0.23}, "agreement": "The slab's 3 methods with dispersion agree on the sign, and span 0.02 eV, or 9% of r²SCAN+rVV10's value. RPBE, without dispersion, has the same sign as r²SCAN+rVV10."}, {"quantity": "segregation energy to the third atomic layer (under a dimer row)", "definition": "As for the value before, at this site.", "eV": {"r²SCAN+rVV10": 0.02, "HSE06-D3(BJ)": 0.07, "rev-vdW-DF2": 0.0, "RPBE": 0.0}, "agreement": "The slab's 3 methods with dispersion span 0.07 eV."}, {"quantity": "segregation energy to the fourth atomic layer (between the dimer rows)", "definition": "As for the value before, at this site.", "eV": {"r²SCAN+rVV10": -0.2, "HSE06-D3(BJ)": -0.18, "rev-vdW-DF2": -0.2, "RPBE": -0.22}, "agreement": "The slab's 3 methods with dispersion agree on the sign, and span 0.02 eV, or 10% of r²SCAN+rVV10's value. RPBE, without dispersion, has the same sign as r²SCAN+rVV10."}, {"quantity": "segregation energy to the fourth atomic layer (under a dimer row)", "definition": "As for the value before, at this site.", "eV": {"r²SCAN+rVV10": 0.15, "HSE06-D3(BJ)": 0.17, "rev-vdW-DF2": 0.13, "RPBE": 0.12}, "agreement": "The slab's 3 methods with dispersion agree on the sign, and span 0.04 eV, or 27% of r²SCAN+rVV10's value. RPBE, without dispersion, has the same sign as r²SCAN+rVV10."}, {"quantity": "segregation energy to the sixth atomic layer", "definition": "As for the value before, at this site.", "eV": {"r²SCAN+rVV10": -0.01, "HSE06-D3(BJ)": 0.0, "rev-vdW-DF2": -0.02, "RPBE": -0.03}, "agreement": "The slab's 3 methods with dispersion span 0.02 eV."}], "notes": ["HSE06-D3(BJ)'s exact exchange is on VASP's coarser grid (PRECFOCK = Fast). "], "states": {"about": "All of these are r²SCAN+rVV10's, unless a key names another method. An atom's number is its place in the cell, and a bonded neighbour is any atom within about 1.3 times the sum of the covalent radii, which at a saddle can be a mere contact. A slab's gap and edges are those of the whole thin slab at its k-points, surface states and underside included, so they aren't the material's own. Those points omit Γ, so they can overstate even the slab's gap, and serve only to compare states. The dipole is the whole cell's, and is positive where its positive end is on top. Bader's charges are left out where their basins were doubtful, and on a slab with covalent bonds between like atoms, where their signs can mislead. Hirshfeld's are on another scale, and are usually several times smaller. ", "each": [{"state": "Sn in the top atomic layer", "formula": "SnSi₂₂₃H₄₈", "forms_relaxed_by_dft": 1, "bonded_neighbours_Å": {"Sn11": "H271 1.71, Si27 2.54, Si23 2.54, Si12 2.61"}, "hirshfeld_charges_e": {"Sn11": 0.17}, "gap_eV": {"r²SCAN+rVV10": 1.14, "HSE06-D3(BJ)": 1.55}, "band_edges_from_the_vacuum_eV": {"r²SCAN+rVV10": {"highest_filled": -4.87, "lowest_empty": -3.74}, "HSE06-D3(BJ)": {"highest_filled": -5.11, "lowest_empty": -3.56}}, "dipole_e_Å": 0.28, "positions_Å": "Sn11 8.11 7.46 25.17; Si12 10.72 7.46 24.97; Si23 7.53 5.52 23.64; Si27 7.52 9.40 23.64; H271 7.43 7.46 26.74"}, {"state": "Sn in the second atomic layer", "formula": "SnSi₂₂₃H₄₈", "forms_relaxed_by_dft": 1, "bonded_neighbours_Å": {"Sn23": "Si11 2.52, Si7 2.52, Si38 2.53, Si39 2.57"}, "hirshfeld_charges_e": {"Sn23": 0.09}, "gap_eV": {"r²SCAN+rVV10": 1.14, "HSE06-D3(BJ)": 1.55}, "band_edges_from_the_vacuum_eV": {"r²SCAN+rVV10": {"highest_filled": -4.87, "lowest_empty": -3.74}, "HSE06-D3(BJ)": {"highest_filled": -5.1, "lowest_empty": -3.55}}, "dipole_e_Å": 0.28, "positions_Å": "Si7 8.23 3.54 25.10; Si11 8.23 7.65 25.10; Sn23 7.43 5.59 23.88; Si38 5.45 5.59 22.31; Si39 9.33 5.59 22.15"}, {"state": "Sn in the third atomic layer (between the dimer rows)", "formula": "SnSi₂₂₃H₄₈", "forms_relaxed_by_dft": 1, "bonded_neighbours_Å": {"Sn38": "Si22 2.51, Si23 2.51, Si54 2.53, Si58 2.53"}, "hirshfeld_charges_e": {"Sn38": 0.1}, "gap_eV": {"r²SCAN+rVV10": 1.13, "HSE06-D3(BJ)": 1.54}, "band_edges_from_the_vacuum_eV": {"r²SCAN+rVV10": {"highest_filled": -4.86, "lowest_empty": -3.74}, "HSE06-D3(BJ)": {"highest_filled": -5.09, "lowest_empty": -3.55}}, "dipole_e_Å": 0.28, "positions_Å": "Si22 3.48 5.59 23.82; Si23 7.69 5.59 23.82; Sn38 5.59 5.59 22.45; Si54 5.59 3.61 20.88; Si58 5.59 7.57 20.88"}, {"state": "Sn in the third atomic layer (under a dimer row)", "formula": "SnSi₂₂₃H₄₈", "forms_relaxed_by_dft": 1, "bonded_neighbours_Å": {"Sn39": "Si59 2.49, Si55 2.49, Si24 2.54, Si23 2.54"}, "hirshfeld_charges_e": {"Sn39": 0.09}, "gap_eV": {"r²SCAN+rVV10": 1.13, "HSE06-D3(BJ)": 1.54}, "band_edges_from_the_vacuum_eV": {"r²SCAN+rVV10": {"highest_filled": -4.89, "lowest_empty": -3.76}, "HSE06-D3(BJ)": {"highest_filled": -5.12, "lowest_empty": -3.58}}, "dipole_e_Å": 0.25, "positions_Å": "Si23 7.42 5.59 23.88; Si24 11.22 5.59 23.88; Sn39 9.32 5.59 22.20; Si55 9.32 3.61 20.69; Si59 9.32 7.58 20.69"}, {"state": "Sn in the fourth atomic layer (between the dimer rows)", "formula": "SnSi₂₂₃H₄₈", "forms_relaxed_by_dft": 1, "bonded_neighbours_Å": {"Sn58": "Si74 2.52, Si75 2.52, Si42 2.52, Si38 2.52"}, "hirshfeld_charges_e": {"Sn58": 0.09}, "gap_eV": {"r²SCAN+rVV10": 1.12, "HSE06-D3(BJ)": 1.54}, "band_edges_from_the_vacuum_eV": {"r²SCAN+rVV10": {"highest_filled": -4.87, "lowest_empty": -3.74}, "HSE06-D3(BJ)": {"highest_filled": -5.1, "lowest_empty": -3.56}}, "dipole_e_Å": 0.27, "positions_Å": "Si38 5.59 5.45 22.53; Si42 5.59 9.46 22.53; Sn58 5.59 7.46 21.00; Si74 3.65 7.46 19.39; Si75 7.53 7.46 19.38"}, {"state": "Sn in the fourth atomic layer (under a dimer row)", "formula": "SnSi₂₂₃H₄₈", "forms_relaxed_by_dft": 1, "bonded_neighbours_Å": {"Sn59": "Si39 2.49, Si43 2.49, Si76 2.49, Si75 2.49"}, "hirshfeld_charges_e": {"Sn59": 0.08}, "gap_eV": {"r²SCAN+rVV10": 1.12, "HSE06-D3(BJ)": 1.54}, "band_edges_from_the_vacuum_eV": {"r²SCAN+rVV10": {"highest_filled": -4.88, "lowest_empty": -3.76}, "HSE06-D3(BJ)": {"highest_filled": -5.11, "lowest_empty": -3.57}}, "dipole_e_Å": 0.25, "positions_Å": "Si39 9.32 5.45 22.27; Si43 9.32 9.46 22.27; Sn59 9.32 7.46 20.80; Si75 7.27 7.46 19.39; Si76 11.37 7.46 19.39"}, {"state": "Sn in the sixth atomic layer", "formula": "SnSi₂₂₃H₄₈", "forms_relaxed_by_dft": 1, "bonded_neighbours_Å": {"Sn87": "Si102 2.50, Si71 2.50, Si75 2.50, Si103 2.51"}, "hirshfeld_charges_e": {"Sn87": 0.09}, "gap_eV": {"r²SCAN+rVV10": 1.11, "HSE06-D3(BJ)": 1.52}, "band_edges_from_the_vacuum_eV": {"r²SCAN+rVV10": {"highest_filled": -4.86, "lowest_empty": -3.75}, "HSE06-D3(BJ)": {"highest_filled": -5.08, "lowest_empty": -3.56}}, "dipole_e_Å": 0.27, "positions_Å": "Si71 7.41 3.59 19.61; Si75 7.40 7.60 19.61; Sn87 7.42 5.59 18.11; Si102 5.45 5.59 16.57; Si103 9.46 5.59 16.64"}, {"state": "Sn in the ninth atomic layer", "formula": "SnSi₂₂₃H₄₈", "forms_relaxed_by_dft": 1, "bonded_neighbours_Å": {"Sn139": "Si122 2.50, Si151 2.50, Si155 2.50, Si123 2.50"}, "hirshfeld_charges_e": {"Sn139": 0.08}, "gap_eV": {"r²SCAN+rVV10": 1.1, "HSE06-D3(BJ)": 1.51}, "band_edges_from_the_vacuum_eV": {"r²SCAN+rVV10": {"highest_filled": -4.85, "lowest_empty": -3.75}, "HSE06-D3(BJ)": {"highest_filled": -5.08, "lowest_empty": -3.57}}, "dipole_e_Å": 0.27, "positions_Å": "Si122 5.45 7.46 15.42; Si123 9.46 7.46 15.47; Sn139 7.47 7.46 13.95; Si151 7.46 5.46 12.45; Si155 7.46 9.45 12.45"}]}, "run_times": ["r²SCAN+rVV10 relaxation in VASP, with the learned potential PET-MAD choosing the steps, 8 runs (272 atoms): 1,406 to 2,744 s each on 32 vCPUs (AMD EPYC, Intel Xeon).", "r²SCAN+rVV10 single point in VASP, after a rough start in RPBE, 8 runs (272 atoms): 837 to 2,260 s each on 32 vCPUs (AMD EPYC, Intel Xeon).", "rev-vdW-DF2 single point in VASP, after a rough start in RPBE, 8 runs (272 atoms): 562 to 894 s each on 32 vCPUs (AMD EPYC).", "RPBE single point in VASP, after a rough start in RPBE, 8 runs (272 atoms): 388 to 947 s each on 32 vCPUs (AMD EPYC, Intel Xeon).", "HSE06-D3(BJ) single point in VASP, after a rough start in RPBE, 8 runs (272 atoms): 5,898 to 11,522 s each on 32 vCPUs (AMD EPYC, Intel Xeon)."]}